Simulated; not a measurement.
{"formula": "Ba2CeAg2S5", "space_group": "C2/m", "property": "effective masses", "method": {"name": "r²SCAN+rVV10 without spin–orbit coupling or phonons, as the bare bands' conductivity masses, averaged over each edge's carriers at 300 K", "program": "The DFT code and BoltzTraP2 26.3.1"}, "notes": ["A carrier's mass is the harmonic mean over directions.", "The distance to the next band is the least at one k-point, among the states within 0.1 eV of the edge.", "Values are capped at 50 mₑ. A heavier mass is only rough, and the interpolation's noise can make it far too light.", "Coordinates of k are in the reciprocal axes of the conventional cell.", "The remaining notes are on the crystal's structure and ground state.", "r²SCAN leaves the 4f electron of trivalent Ce at the Fermi level, which can make an insulator a metal. A partly filled 4f shell has several states in r²SCAN, and a calculation can end in one that is up to 0.1 eV per atom above the lowest.", "r²SCAN+rVV10 puts Cu's and Ag's filled d levels too high, so such a compound's gap is typically 0.6 to 1.1 eV too narrow, and can close."], "caution": "Some of these results are doubtful; see the notes after them.", "structure": {"cell": {"a": 13.86, "b": 4.206, "c": 9.842, "beta": 118.6}, "sites": [["Ag", "4i", 0.4234, 0, 0.6842], ["Ba", "4i", 0.168, 0, 0.7192], ["Ce", "2a", 0, 0, 0], ["S", "2d", 0, 0.5, 0.5], ["S", "4i", 0.1669, 0, 0.2939], ["S", "4i", 0.3898, 0, 0.0573]], "relaxed_in": "r²SCAN+rVV10", "starting_structure": "a calculated one, made by putting other elements into a structure from the Materials Project or the Crystallography Open Database and relaxing it with the learned potential PET-OMat"}, "values": {"electron_mass_mₑ": 17, "electron_masses_by_direction_mₑ": {"along b": 5.9, "at 19° from a": "over 50", "at 19° from the normal to the ab plane": "over 50"}, "electron_density_of_states_mass_mₑ": 23, "effective_density_of_conduction_states_at_300_K_per_cm3": 2.8e+21, "conduction_bottom_at": "zone-boundary point k = (0.5, 0.5, 0)", "distance_to_the_next_conduction_band_eV": 0.0, "hole_mass_mₑ": 1.2, "hole_masses_by_direction_mₑ": {"along b": 0.56, "at 7° from a": 1.5, "at 7° from the normal to the ab plane": 6.9}, "hole_density_of_states_mass_mₑ": 1.5, "effective_density_of_valence_states_at_300_K_per_cm3": 4.6e+19, "valence_top_at": "Γ", "distance_to_the_next_valence_band_eV": 0.19}, "ground_state": {"method": "r²SCAN+rVV10", "program": "dft", "energy_above_hull_meV_per_atom": 0, "magnetic_order": "none"}, "notes_on_the_results": {"notes": ["Electrons, whose edge lies at the zone-boundary point k = (0.5, 0.5, 0): 5.93 mₑ along b, 300 at 19° from a and 870 at 19° from the normal to the ab plane, with a harmonic mean of 17.3. Their density-of-states mass, with all bands and valleys, is 23.3 mₑ. At the edge's own wavevector, the next band lies 0.02 eV higher. Among the states within 0.1 eV of the edge, that vertical distance falls to zero.", "HSE06 puts the conduction bottom near k = (0, 0.47, 0), so the electrons' masses may differ from these.", "The gap of these bands, 0.46 eV, is well under HSE06's with spin–orbit coupling, 1.30, so their edges may be other states than the real ones, or have other shapes.", "The conduction band may be cerium's 4f, which r²SCAN misplaces.", "The remaining notes are on the crystal's structure and ground state.", "Its Ce comes out tetravalent, with no moment, which is doubtful in a compound without N, O, F or Cl: in our tests Ce was trivalent in all 30 such compounds that had a gap and a measured structure, though most of their formulas ask for that. So the real crystal, if it exists, may have moments on Ce, and then a narrower gap or none, whatever the method's usual error."], "on_the_method": {"known_error": "We have no test on bands as narrow as its electrons', whose masses depend strongly on the functional, and whose real carriers often hop as small polarons."}}, "run_times": {"this_property": ["r²SCAN+rVV10 single point with band energies, 6 runs (10 atoms, 108 k-points): from 7 s (bands at 41 k-points) to 17 s (bands at 320 k-points) on 16 vCPUs (AMD EPYC), summing to 72 s.", "r²SCAN+rVV10 single point with band energies (10 atoms, 108 k-points, bands at 1 k-point): 9 s on 4 vCPUs (AMD EPYC).", "BoltzTraP2, band interpolation and Boltzmann transport (10 atoms, 8 bands, 625 irreducible k-points): 30 s on 4 vCPUs (AMD EPYC).", "Together these used 22 vCPU-minutes."]}}